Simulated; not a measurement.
{"formula": "Ti5CoSb2", "space_group": "I4/mcm", "property": "magnetic ground state among collinear orders", "method": {"name": "r²SCAN", "program": "dft", "known_error": "On metals of V to Ni other than oxides and halides in our tests, it told rightly whether a magnet has a net moment or is an antiferromagnet in 82 of 96, made strong magnets' net moments 14% too large on average, and gave moments to 13 of 22 that have no magnetic order. Its competing phases and elements may have used any of our builds. Put on one zero, their energies agreed within 0.13 meV per atom in nine of ten, but about one magnetic run in fifty ended in another state."}, "notes": ["The moments are spins alone, and a site's is that within a sphere whose radius is about 0.4 of its atom's shortest bond.", "A label such as Ti1 counts that element's sites, in the structure's order.", "The values with spin–orbit coupling rest on a further run, with no atom moved and the spins started along c. All the others leave it out.", "Moments that are too large can reverse the polarisation's sign, as they do in iron.", "r²SCAN puts the magnetic metals Cr, Fe and Co too low in energy beside many of their compounds, so one that has been made can seem unstable, most of all where that element is among its competing phases.", "In our tests r²SCAN made most magnetic metals' net moments too large, a few by over half. A weak moment can be several times too large, and even a large one may not be real."], "caution": "Some of these results are doubtful; see the notes after them.", "values": {"magnetic_order": "ferromagnetic", "kind_of_order_is_decided_in_this_method": true, "net_moment_μB_per_formula_unit": 2.74, "magnetisation_T": 0.23, "site_moments_μB": {"Ti1": 0.08, "Ti2": 0.32, "Co": 0.88}, "spin_polarisation_at_fermi_level_percent": -1, "with_spin_orbit": {"sizes_of_spin_moments_μB": {"Ti": {"from": 0.07, "to": 0.32}, "Co": 0.88}, "net_spin_moment_μB_per_formula_unit": 2.74}, "without_it_on_the_same_k_points": {"sizes_of_spin_moments_μB": {"Ti": {"from": 0.07, "to": 0.32}, "Co": 0.89}, "net_spin_moment_μB_per_formula_unit": 2.75}, "list_of_orders": [{"order": "parallel spins", "energy_meV_per_magnetic_atom": 0}, {"order": "spins opposed in none of the Co–Ti2 pairs at 2.56 Å, none of the Co–Co pairs at 2.57 Å, half of the Ti2–Ti2 pairs at 3.35 Å and half of the Co–Co pairs at 7.34 Å", "energy_meV_per_magnetic_atom": 6.0}, {"order": "spins opposed in half of the Co–Ti2 pairs at 2.56 Å, all of the Co–Co pairs at 2.57 Å, none of the Ti2–Ti2 pairs at 3.35 Å and none of the Co–Co pairs at 7.34 Å", "energy_meV_per_magnetic_atom": 25}]}, "structure": {"cell": {"a": 10.383, "c": 5.136}, "sites": [["Ti", "4b", 0, 0.5, 0.25], ["Ti", "16k", 0.0698, 0.2019, 0], ["Co", "4a", 0, 0, 0.25], ["Sb", "8h", 0.164, 0.664, 0]], "relaxed_in": "r²SCAN", "starting_structure": "a calculated one from the Materials Project"}, "ground_state": {"method": "r²SCAN", "program": "dft", "energy_above_hull_meV_per_atom": 40}, "notes_on_the_results": {"notes": ["By their coarse meshes of k-points, the list's energies can be several meV off.", "The polarisation is averaged over about 0.1 eV, and is negative since it favours the minority spin.", "This is the lowest state found from 14 collinear starts. The list's distances and energies, per Co, are from rougher runs with fewer k-points, on the structure relaxed from parallel spins. With the two compared states relaxed and with the full k-points, the best other state lies 4.7 meV per Co higher. The list leaves out further states, from +29 up."]}}